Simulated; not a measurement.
{"formula": "V4CrFe", "space_group": "C2/m", "property": "relaxed structure and formation energy", "method": {"name": "r²SCAN", "program": "dft", "known_error": "On magnetic metals in our tests, it missed measured formation enthalpies by 0.08 eV per atom and volumes by 2% on average. Its competing phases and elements may have used any of our builds. Put on one zero, their energies agreed within 0.13 meV per atom in nine of ten, but about one magnetic run in fifty ended in another state."}, "notes": ["A learned potential took the relaxation's first steps, and DFT finished it. No distortion of lower symmetry was looked for, except any that an order of spins or orbitals brings, so the crystal may be unstable against one.", "The hull is built from a list of measured and predicted phases of these elements, in the same method. Most of those were relaxed by a learned potential and then loosely by DFT, which in a few left the potential's cell as it was.", "In our tests the cohesive energies of 22 transition metals missed by 0.4 eV per atom on average, and a compound carries its elements' errors in proportion.", "The states at the Fermi level are averaged over about 0.1 eV.", "A label such as V1 counts that element's sites, in the structure's order.", "The formation energy is relative to bcc V, antiferromagnetic bcc Cr and ferromagnetic bcc Fe.", "r²SCAN puts the magnetic metals Cr, Fe and Co too low in energy beside many of their compounds, so one that has been made can seem unstable, most of all where that element is among its competing phases. In our tests, the formation energies of CoSb, Co₂P, Zr₂Co, HfCo₂, FeGe, FeSi and Cr₃Si lay about 0.1 to 0.2 eV per atom above measured ones, but those of Pt's alloys with Cr or Fe (CrPt₃, FePt, FePt₃ and Fe₃Pt) lay about as far below.", "r²SCAN can give a metal moments that are too large, or that the real one lacks, and can choose the wrong order."], "caution": "Some of these results are doubtful; see the notes after them.", "values": {"formation_energy_eV_per_atom": -0.058, "energy_above_hull_meV_per_atom": 0, "cohesive_energy_eV_per_atom": 4.53, "band_gap_eV": 0.0, "states_at_fermi_level_per_eV_per_atom": 0.55, "unenhanced_sommerfeld_coefficient_mJ_per_K2_per_mol_of_atoms": 1.3, "density_g_per_cm3": 6.9, "volume_Å3_per_atom": 12.49, "magnetic_order": "antiferromagnetic", "kind_of_order_is_decided_in_this_method": false, "net_moment_μB_per_formula_unit": 0.0, "dimensions_of_bonding": 3, "is_polar": false, "nearest_neighbours_Å": {"V–Cr": 2.5, "V–Fe": 2.51}, "neighbours": {"V1": "2 Cr at 2.51 Å, 3 Fe (2 at 2.52 and 1 at 2.98 Å) and 9 V at 2.57 to 2.92 Å", "V2": "3 Cr (2 at 2.50 and 1 at 2.99 Å), 2 Fe at 2.51 Å and 9 V at 2.58 to 2.92 Å", "Cr": "10 V (4 at 2.50, 4 at 2.51 and 2 at 2.99 Å), 2 Fe at 2.90 Å and 2 Cr at 2.92 Å", "Fe": "10 V (4 at 2.51, 4 at 2.52 and 2 at 2.98 Å), 2 Cr at 2.90 Å and 2 Fe at 2.92 Å"}, "lowest_mixture_of_other_formulas": [{"formula": "V3Fe", "space_group": "P4/mmm", "share_of_atoms": 0.619, "formation_energy_eV_per_atom": -0.085, "structure_is_by_analogy": true}, {"formula": "V17Fe", "space_group": "Cmmm", "share_of_atoms": 0.214, "formation_energy_eV_per_atom": -0.027, "structure_is_from": "our own calculations"}, {"formula": "Cr", "share_of_atoms": 0.167}], "energy_above_that_mixture_meV_per_atom": 0}, "structure": {"cell": {"a": 9.303, "b": 2.923, "c": 5.802, "beta": 108.2}, "sites": [["V", "4i", 0.3368, 0, 0.6692], ["V", "4i", 0.3389, 0, 0.1683], ["Cr", "2a", 0, 0, 0], ["Fe", "2c", 0, 0, 0.5]], "relaxed_in": "r²SCAN", "before_relaxation": {"source": "a guess, made by putting other elements into another crystal's structure, and relaxing or resizing it with learned potentials", "space_group": "C2/m", "cell": {"a": 9.273, "b": 2.891, "c": 5.779, "beta": 108.21}, "sites": [["V", "4i", 0.3375, 0, 0.67], ["V", "4i", 0.3398, 0, 0.168], ["Cr", "2a", 0, 0, 0], ["Fe", "2c", 0, 0, 0.5]]}}, "notes_on_the_results": {"notes": ["Another structure of this formula, one from Alexandria in space group P4/mmm, lies 8 meV per atom above the crystal.", "The relaxed crystal is itself among the listed phases, one built by analogy with a form of V₄MnFe.", "The magnetic order is undecided, since the lowest states are too close to rank with confidence."]}, "run_times": {"relaxation_and_ground_state": ["The learned potential PET-OMat, first guess at the structure, which DFT may not use (6 atoms): 8 s on 4 vCPUs (AMD EPYC).", "r²SCAN single point, 3 runs (6 atoms, spin-polarised): from 25 s (120 k-points) to 84 s (540 k-points, light settings) on 4 vCPUs (AMD EPYC), summing to 3.1 min.", "r²SCAN relaxation, 6 runs (spin-polarised): from 18 s to 27 s (both of those: 6 atoms, 1,152 k-points, 4 steps) on 16 vCPUs (AMD EPYC), summing to 2.3 min.", "r²SCAN single point, 5 runs (6 atoms, light settings): from 13 s (720 k-points) to 25 s (540 k-points, spin-polarised) on 4 vCPUs (AMD EPYC), summing to 1.8 min.", "r²SCAN single point, 40 runs (spin-polarised): from 8 s (6 atoms, 720 k-points, light settings) to 34 s (12 atoms, 360 k-points, light settings) on 16 vCPUs (AMD EPYC), summing to 10 min.", "r²SCAN single point with band energies (12 atoms, 576 k-points, bands at 396 k-points, spin-polarised): 46 s on 16 vCPUs (AMD EPYC).", "Together these used 3.8 vCPU-hours."]}}